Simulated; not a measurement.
{"material": "amorphous SiO₂/largely crystalline HfO₂ with an oxide layer of 50% Ca and 50% Na", "family": "dipole layers between amorphous silica and largely crystalline hafnia", "design": {"dopant": "Na", "codopant": "Ca", "share": 50}, "added_cations_1e14_per_cm2": {"Ca": 3.63, "Na": 3.63}, "method": "Learned potentials made this structure. NEP89 quenched the two films, and PET-MAD relaxed them, and then, with every mass set to 25 u, melted the middle of the stack at 5000 K, held it at 3200 K for 4.5 ps, cooled it to 1400 K in 9 ps and then to 100 K, and relaxed it. r²SCAN at 500 eV (PAW, Γ point, dipole correction) then relaxed it for up to 12 steps, towards 0.12 eV/Å. Atoms tagged 0 stayed where the potentials put them, and those tagged 2 moved as one body. The undoped stacks' and crystalline oxides' values were calculated beforehand in the DFT code, with the same PAW files. A threshold shift is the vacuum step of a blank, which is the same stack with a layer of HfO₂, less this stack's.", "check_against_measurements": "This method missed its check: for six elements, differences between mean shifts were 0.32 V off, where 0.25 was allowed and predicting no change gives 0.44. That supports a large change's direction, and not its size. The other quantities are unchecked. No measured shift was compared for Ca. No measured shift was compared for Na.", "limits": "There is no silicon channel, gate metal or fixed charge, and the layer was put at the interface by hand. The potentials have no explicit long-range electrostatics. PET-MAD's energies favour large dipoles more than r²SCAN's do, so it probably exaggerates differences between layers. The slab's free faces can set its gap. The melt's height is fixed by an assumed volume for each oxide, which the added thickness mostly repeats.", "note": "This is one small glass. Its step scatters from glass to glass by 0.6 to 1.2 V, depending on the layer, so only the mean of many is a prediction. A state's shares are as the DFT code divides it among the atoms, and another division would give other shares.", "zero_of_the_shifts": "The blank only adds HfO₂ to HfO₂, which should shift nothing, yet its vacuum step lies 0.26 ± 0.05 V from that of the stack with no layer, for an unknown cause. So the zero of these shifts is unsure by about that much, and those from the blank were mostly more negative than the measured ones.", "threshold_shift_of_all_cells_V": {"mean": -1.185, "standard_error": 0.087, "cells": 128, "mean_from_the_stack_with_no_layer": -0.92}, "r2SCAN": {"vacuum_step_hafnia_less_silica_eV": 0.182, "slab_gap_eV": 3.696, "highest_filled_state_shares": {"Si": 0.0, "O": 0.93, "Hf": 0.04, "Na": 0.0, "Ca": 0.02}, "lowest_empty_state_shares": {"Si": 0.23, "O": 0.7, "Hf": 0.01, "Na": 0.04, "Ca": 0.02}, "threshold_shift_V": -1.961, "largest_force_left_eV_per_angstrom": 0.07, "dopants": {"Ca": {"effective_coordination_number": 5.14, "oxygen_bond_angstrom": 2.411, "share_of_its_oxygens_on_Si": 0.47, "share_of_its_oxygens_on_Hf": 0.59}, "Na": {"effective_coordination_number": 4.1, "oxygen_bond_angstrom": 2.439, "share_of_its_oxygens_on_Si": 0.56, "share_of_its_oxygens_on_Hf": 0.44}}, "Si_O_Si_bridges": 45, "oxygens_on_one_Si": 6, "O_O_bonds": 0}, "structure_from_the_learned_potentials": {"cell_angstrom": [10.5, 10.5, 28.0], "elements": "Si O O Si O O O O O O O O O O Si O O O O Si O Si O Si O O O Si O O Si O Si Si O O O O O Si O O Si Si Si Si Si O O O O O O Si Si O O O Si Si Si Si O O O O O O Si Si O O O O O Hf O O Hf Hf O O O Hf Hf O Hf O Hf O O Hf O O O O O O O O O O Hf Hf O Hf O Hf Hf Hf O O Hf O O O O O O O O Hf O O O O O O Hf O O Hf O Hf Hf O Hf O Hf Hf Hf O O O O Na O Na O O Ca Ca O Na O Ca Ca Na", "tags": "01100000110010110111111101010010011001101110101111100110110000110000011012222112121222122211122222122121112111112111221112112121122211112221212211111111111111", "positions_angstrom": [[5.218, 5.362, 7.804], [1.005, 5.847, 11.222], [7.944, 3.85, 9.055], [4.324, 3.213, 5.915], [1.137, 1.319, 5.731], [6.629, 0.207, 5.933], [0.399, 10.289, 7.885], [4.559, 6.758, 7.245], [2.312, 3.654, 10.179], [5.5, 8.742, 13.041], [2.836, 3.386, 5.273], [2.194, 7.564, 6.461], [0.674, 8.021, 9.799], [7.838, 1.337, 8.05], [1.25, 2.9, 9.172], [9.257, 6.097, 9.841], [4.456, 1.588, 6.044], [9.334, 9.818, 9.573], [5.944, 6.839, 11.339], [9.901, 0.661, 10.378], [5.387, 5.331, 9.374], [4.301, 9.94, 9.257], [3.234, 0.355, 10.088], [5.809, 2.509, 11.754], [0.028, 6.51, 5.312], [9.999, 10.433, 11.842], [10.154, 7.907, 7.466], [10.385, 6.876, 10.71], [5.563, 3.87, 5.039], [4.366, 4.037, 7.337], [2.203, 2.74, 13.624], [4.326, 9.26, 6.092], [7.028, 4.199, 5.741], [9.252, 4.782, 8.868], [9.773, 7.692, 11.962], [3.38, 8.829, 8.457], [7.637, 2.713, 5.949], [5.191, 9.147, 10.366], [4.568, 1.466, 11.976], [1.472, 2.885, 6.009], [3.511, 5.835, 11.151], [8.885, 9.296, 13.838], [6.083, 8.457, 11.572], [0.607, 7.782, 6.142], [2.243, 4.798, 11.357], [0.201, 0.11, 6.264], [9.002, 9.139, 12.287], [5.363, 4.137, 11.752], [0.9, 2.579, 14.576], [6.688, 2.353, 13.054], [2.009, 1.782, 12.27], [1.792, 2.91, 7.601], [9.182, 0.542, 5.952], [5.109, 5.523, 10.94], [7.659, 2.279, 9.38], [9.522, 5.233, 7.362], [6.269, 2.208, 10.199], [0.716, 1.465, 9.806], [10.381, 8.952, 8.698], [7.81, 1.194, 6.449], [5.103, 0.162, 6.485], [3.623, 8.076, 7.031], [10.483, 3.865, 9.292], [8.74, 1.757, 10.461], [5.194, 0.178, 8.093], [0.514, 9.245, 5.428], [6.644, 5.122, 7.036], [0.252, 3.848, 5.536], [9.777, 5.136, 5.775], [3.126, 0.738, 11.705], [10.38, 5.295, 14.76], [8.309, 4.967, 5.053], [7.555, 1.834, 18.71], [5.491, 8.479, 21.136], [5.492, 5.76, 20.952], [1.994, 7.015, 22.534], [1.993, 5.761, 20.952], [7.592, 9.029, 11.457], [9.04, 5.702, 18.894], [5.489, 1.759, 22.525], [7.213, 9.897, 19.335], [3.739, 0.466, 22.89], [6.835, 6.055, 14.044], [7.24, 9.597, 21.422], [0.241, 4.352, 21.44], [1.988, 3.234, 21.143], [3.729, 8.846, 17.403], [7.238, 2.907, 22.96], [8.988, 1.759, 22.528], [8.991, 3.238, 21.147], [0.399, 8.043, 15.584], [5.511, 7.37, 14.629], [5.146, 7.515, 17.981], [7.24, 8.161, 22.956], [1.984, 0.511, 20.939], [8.995, 5.766, 20.958], [8.988, 0.512, 20.939], [1.993, 8.481, 21.136], [2.336, 7.334, 17.587], [0.239, 2.906, 22.961], [5.489, 0.508, 20.938], [7.246, 4.466, 19.28], [3.741, 4.349, 21.432], [1.95, 0.764, 18.855], [0.24, 4.551, 19.389], [5.627, 5.715, 18.692], [3.742, 8.163, 22.955], [1.822, 5.621, 18.666], [7.349, 3.293, 17.307], [10.364, 3.808, 15.912], [5.502, 10.034, 17.32], [5.7, 2.175, 17.028], [5.492, 7.013, 22.535], [9.006, 9.509, 17.431], [1.954, 10.031, 17.211], [3.595, 1.85, 18.668], [7.238, 0.465, 22.895], [3.744, 5.718, 22.907], [0.196, 1.662, 18.318], [0.04, 6.972, 18.519], [3.572, 2.464, 14.432], [3.742, 9.598, 21.418], [7.487, 6.986, 18.718], [5.944, 4.789, 16.97], [7.242, 5.718, 22.912], [4.036, 8.804, 15.437], [8.992, 8.484, 21.144], [0.313, 9.78, 19.343], [9.11, 0.528, 18.841], [5.491, 3.234, 21.141], [0.249, 5.719, 22.915], [1.988, 1.759, 22.527], [8.588, 2.686, 15.84], [5.48, 0.99, 18.668], [7.024, 8.64, 17.694], [7.011, 8.036, 15.831], [0.243, 9.6, 21.42], [0.236, 0.465, 22.896], [8.994, 7.016, 22.54], [0.432, 8.614, 17.426], [7.241, 4.352, 21.437], [3.665, 9.826, 19.271], [3.739, 2.907, 22.956], [0.246, 8.162, 22.954], [8.966, 4.753, 17.189], [3.683, 3.291, 16.885], [3.734, 4.955, 19.122], [0.83, 9.892, 14.159], [2.238, 4.233, 12.86], [1.571, 4.605, 16.95], [5.575, 4.224, 14.371], [8.857, 7.045, 14.71], [2.968, 9.952, 12.632], [8.508, 1.403, 13.984], [4.123, 5.972, 14.722], [1.945, 6.314, 15.297], [4.567, 0.191, 14.244], [2.818, 8.11, 11.322]]}, "structure_after_r2SCAN": {"cell_angstrom": [10.5, 10.5, 28.0], "elements": "Si O O Si O O O O O O O O O O Si O O O O Si O Si O Si O O O Si O O Si O Si Si O O O O O Si O O Si Si Si Si Si O O O O O O Si Si O O O Si Si Si Si O O O O O O Si Si O O O O O Hf O O Hf Hf O O O Hf Hf O Hf O Hf O O Hf O O O O O O O O O O Hf Hf O Hf O Hf Hf Hf O O Hf O O O O O O O O Hf O O O O O O Hf O O Hf O Hf Hf O Hf O Hf Hf Hf O O O O Na O Na O O Ca Ca O Na O Ca Ca Na", "tags": "01100000110010110111111101010010011001101110101111100110110000110000011012222112121222122211122222122121112111112111221112112121122211112221212211111111111111", "positions_angstrom": [[5.218, 5.362, 7.804], [1.077, 5.863, 11.187], [7.978, 3.849, 9.05], [4.324, 3.213, 5.915], [1.137, 1.319, 5.731], [6.629, 0.207, 5.933], [0.399, 10.289, 7.885], [4.559, 6.758, 7.245], [2.363, 3.674, 10.142], [5.614, 8.746, 12.951], [2.836, 3.386, 5.273], [2.194, 7.564, 6.461], [0.686, 8.033, 9.791], [7.838, 1.337, 8.05], [1.282, 2.906, 9.177], [9.292, 6.101, 9.848], [4.456, 1.588, 6.044], [9.332, 9.837, 9.538], [6.029, 6.815, 11.267], [9.948, 0.656, 10.357], [5.415, 5.29, 9.36], [4.329, 9.919, 9.252], [3.276, 0.324, 10.09], [5.876, 2.479, 11.747], [0.028, 6.51, 5.312], [10.097, 10.392, 11.788], [10.154, 7.907, 7.466], [10.429, 6.875, 10.714], [5.563, 3.87, 5.039], [4.366, 4.037, 7.337], [2.346, 2.749, 13.576], [4.326, 9.26, 6.092], [7.028, 4.199, 5.741], [9.282, 4.786, 8.879], [9.841, 7.68, 11.983], [3.38, 8.829, 8.457], [7.637, 2.713, 5.949], [5.268, 9.112, 10.297], [4.675, 1.392, 11.944], [1.472, 2.885, 6.009], [3.582, 5.841, 11.129], [8.88, 9.356, 13.789], [6.18, 8.431, 11.492], [0.607, 7.782, 6.142], [2.31, 4.81, 11.326], [0.201, 0.11, 6.264], [9.06, 9.139, 12.258], [5.418, 4.105, 11.732], [1.082, 2.554, 14.553], [6.773, 2.313, 13.033], [2.123, 1.788, 12.228], [1.792, 2.91, 7.601], [9.182, 0.542, 5.952], [5.173, 5.499, 10.932], [7.703, 2.278, 9.383], [9.522, 5.233, 7.362], [6.314, 2.193, 10.185], [0.762, 1.468, 9.794], [10.381, 8.952, 8.698], [7.81, 1.194, 6.449], [5.103, 0.162, 6.485], [3.623, 8.076, 7.031], [10.515, 3.871, 9.29], [8.796, 1.759, 10.449], [5.194, 0.178, 8.093], [0.514, 9.245, 5.428], [6.644, 5.122, 7.036], [0.252, 3.848, 5.536], [9.777, 5.136, 5.775], [3.211, 0.705, 11.706], [10.571, 5.279, 14.557], [8.309, 4.967, 5.053], [7.689, 1.967, 18.53], [5.664, 8.626, 20.876], [5.665, 5.908, 20.692], [2.167, 7.162, 22.274], [2.166, 5.908, 20.692], [7.692, 8.984, 11.363], [9.206, 5.848, 18.638], [5.662, 1.906, 22.265], [7.358, 10.042, 19.07], [3.912, 0.614, 22.63], [6.961, 6.042, 13.862], [7.413, 9.744, 21.162], [0.414, 4.499, 21.179], [2.161, 3.382, 20.883], [3.876, 8.942, 17.193], [7.41, 3.054, 22.699], [9.161, 1.907, 22.268], [9.164, 3.385, 20.887], [0.53, 8.111, 15.366], [5.649, 7.344, 14.505], [5.302, 7.652, 17.786], [7.413, 8.308, 22.696], [2.157, 0.658, 20.678], [9.168, 5.913, 20.698], [9.16, 0.66, 20.679], [2.166, 8.629, 20.875], [2.484, 7.455, 17.376], [0.412, 3.053, 22.701], [5.662, 0.656, 20.678], [7.428, 4.6, 19.028], [3.914, 4.496, 21.172], [2.118, 0.903, 18.591], [0.39, 4.689, 19.125], [5.799, 5.856, 18.469], [3.915, 8.31, 22.694], [1.988, 5.758, 18.454], [7.514, 3.417, 17.135], [10.55, 3.859, 15.796], [5.66, 10.163, 17.006], [5.887, 2.301, 16.77], [5.665, 7.16, 22.274], [9.16, 9.655, 17.179], [2.118, 10.148, 16.951], [3.768, 1.972, 18.414], [7.41, 0.612, 22.635], [3.917, 5.865, 22.647], [0.365, 1.818, 18.06], [0.196, 7.12, 18.29], [3.748, 2.495, 14.322], [3.915, 9.745, 21.158], [7.646, 7.127, 18.502], [6.097, 4.923, 16.748], [7.415, 5.865, 22.652], [4.175, 8.791, 15.246], [9.165, 8.631, 20.884], [0.476, 9.936, 19.074], [9.275, 0.683, 18.58], [5.664, 3.381, 20.88], [0.422, 5.866, 22.655], [2.16, 1.906, 22.266], [8.812, 2.682, 15.791], [5.643, 1.089, 18.416], [7.183, 8.764, 17.46], [7.174, 8.012, 15.66], [0.416, 9.747, 21.16], [0.409, 0.612, 22.635], [9.167, 7.164, 22.28], [0.581, 8.741, 17.183], [7.414, 4.499, 21.177], [3.857, 9.974, 19.012], [3.912, 3.054, 22.696], [0.419, 8.31, 22.694], [9.089, 4.946, 16.896], [3.861, 3.487, 16.745], [3.905, 5.092, 18.878], [1.012, 10.015, 14.041], [2.326, 4.237, 12.816], [1.751, 4.716, 16.754], [5.715, 4.206, 14.323], [8.989, 6.967, 14.597], [3.035, 9.93, 12.633], [8.489, 1.236, 14.116], [4.253, 5.957, 14.558], [2.094, 6.386, 15.104], [4.76, 0.233, 14.226], [2.877, 8.106, 11.328]]}, "run_times": ["melt and quench of 2 cells with the learned potential PET-MAD, 64 runs (158 atoms): 2,185 to 5,118 s each on 4 vCPUs (AMD EPYC, Intel Xeon).", "r²SCAN relaxation, 128 runs (158 atoms): 114 to 1,376 s each on 16 vCPUs (AMD EPYC, Intel Xeon).", "HSE06 single point, 4 runs (158 atoms): 381 to 628 s each on 16 vCPUs (AMD EPYC)."]}